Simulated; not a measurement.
{"material": "amorphous Si₇₃Ca₂₇ oxynitride with 35% N", "family": "silicate glasses and oxynitrides", "design": {"base": "Si", "second": "Ca", "second_percent": 27, "third": null, "third_percent": 0, "fourth": null, "fourth_percent": 0, "nitrogen": 35}, "nominal_atomic_percent": {"Ca": 10.92, "N": 20.84, "O": 38.71, "Si": 29.53}, "method": "The learned potential PET-MAD-S 1.6 cooled 6 melts of about 101 atoms (starting temperature 3700 to 4300 K) at 82 to 94 K/ps, with its pressure corrected to DFT's, to 45% of their starting temperature, and then to 300 K in a few ps. r²SCAN+rVV10 then relaxed each glass's atoms and volume at 0 K. Springs kept the hot anions from pairing. So fast a quench leaves more disorder than a real glass has, and the composition may really crystallise or unmix. VASP then calculated the cells in r²SCAN+rVV10 at one k-point, without spin. A cell counts as relaxed if no force is over 0.15 eV/Å. A learned potential proposes how the ions follow a strain or a field, and directions in which it slides are pinned. That can leave one cell's modulus a fifth too high. The moduli are Voigt's averages, an upper bound. Neighbours are counted within 1.32 times the cation's usual distance to its three nearest anions, and their means are over the cations. The mean bond length averages each kind of bond's median. The formation energy is from the elements' crystals and molecules, whose runs had their own cutoff and k-meshes, with no correction. The electrons' responses are plain r²SCAN's. The spectrum is of independent electrons on a finer mesh, with the empty bands raised by HSE06's shift. Tauc's line is fitted where α is 30,000 to 200,000 per cm, and no gap is given where it ends well below the cells' lowest transitions. The index is at 633 nm, from ε∞ in a finite field, with that spectrum's dispersion.", "check_against_measurements": {"summary": "Against measurements on dense films and bulk glasses of oxides and oxynitrides, this method's mean error, and its root-mean-square error in a change, were: density 1% low and 5% (45 cases); Young's modulus 18% low and 21% (29 cases); index 1% high and 3% (34 cases); dielectric constant κ 3% low and 37% (76 cases); Tauc gap 13% low and 23% (31 cases, and 1 with no value). Over amorphous materials of all sorts, they were 1% high and 2% for 50 bond lengths, and 1% high and 13% for 53 coordination numbers. No formation energy or thermal conductivity was compared.", "properties": {"density": {"bar": "met", "least_change_taken_as_resolved": "12%"}, "Young's modulus": {"bar": "missed, with an error in a change of 21% (23% among films), against a bar of 11% and 64% for predicting no change", "least_change_taken_as_resolved": "26%"}, "refractive index": {"bar": "missed, with an error in a change of 4.1% among films, against a bar of 3.5% and 19% for predicting no change", "least_change_taken_as_resolved": "7%"}, "dielectric constant κ": {"bar": "missed, with an error in a change of 37% (45% among films), against a bar of 15% and 90% for predicting no change", "least_change_taken_as_resolved": "45%"}, "Tauc gap": {"bar": "missed, with an error in a change of 23%, against a bar of 9% and 39% for predicting no change", "least_change_taken_as_resolved": "26%"}, "mean bond length": {"bar": "missed, with an error in a change of 2.7% among films, against a bar of 2% and 22% for predicting no change", "least_change_taken_as_resolved": "4%"}, "mean coordination number": {"bar": "missed, with an error in a change of 13% (15% among films), against a bar of 10% and 69% for predicting no change", "least_change_taken_as_resolved": "17%"}}}, "density_g_per_cm3": {"mean": 2.757, "standard_error": 0.037, "cells": 6}, "youngs_modulus_gpa": {"mean": 98.876, "standard_error": 5.622, "cells": 6}, "refractive_index": {"mean": 1.742, "standard_error": 0.007, "cells": 4}, "static_dielectric_constant": {"mean": 8.371, "standard_error": 0.264, "cells": 4}, "tauc_gap_ev": {"mean": 5.357, "standard_error": 0.086, "cells": 4}, "mean_coordination": {"mean": 4.551, "standard_error": 0.042, "cells": 6}, "mean_bond_length_angstrom": {"mean": 1.947, "standard_error": 0.009, "cells": 6}, "formation_energy_ev_per_atom": {"mean": -2.383, "standard_error": 0.009, "cells": 6}, "reuss_lower_bound_on_youngs_modulus_gpa": 86.833, "neighbours": {"Ca": {"N": {"number": 1.909, "median_distance_angstrom": 2.529}, "O": {"number": 4.121, "median_distance_angstrom": 2.393}}, "N": {"Ca": {"number": 1.0, "median_distance_angstrom": 2.529}, "Si": {"number": 2.46, "median_distance_angstrom": 1.712}}, "O": {"Ca": {"number": 1.157, "median_distance_angstrom": 2.393}, "Si": {"number": 1.732, "median_distance_angstrom": 1.648}}, "Si": {"N": {"number": 1.732, "median_distance_angstrom": 1.712}, "O": {"number": 2.274, "median_distance_angstrom": 1.648}}}, "spectrum": {"note": "Near and below the gap it includes the defect states that so fast a quench leaves.", "photon_energy_ev": [4.4, 4.9, 5.4, 5.9, 6.4, 6.9, 7.4, 7.9, 8.4], "epsilon_2": [0.001, 0.016, 0.058, 0.153, 0.371, 0.741, 1.172, 1.654, 2.159]}, "notes_on_the_results": {"remarks": ["HSE06's highest filled and lowest empty levels at Γ, which may be a defect's, lie 4.40, 4.59, 4.47, 4.78 eV apart in the cells. It puts the six levels on each side of the gap 1.02 eV further apart, on average, than r²SCAN does.", "Tauc's line is fitted to the cells' mean r²SCAN spectrum of independent electrons, raised by that much, where α is 30,000 to 200,000 cm⁻¹. α first reaches 10,000 cm⁻¹ at 5.60 eV and 100,000 cm⁻¹ at 6.70 eV.", "The cells' own indices are 1.739, 1.731, 1.761, 1.735, and those cells' mean density is 2.785 g/cm³."]}, "run_times": ["melt and quench on the learned potential PET-MAD-S 1.6 (with VASP's single points, to correct its pressure), 6 runs (96 to 104 atoms): 5,140 to 7,930 s each on 4 vCPUs (AMD EPYC).", "r²SCAN+rVV10 relaxation in VASP, 6 runs (96 to 104 atoms): 212 to 622 s each on 16 vCPUs (AMD EPYC, Intel Xeon).", "r²SCAN response to a field in VASP, 4 runs (96 to 104 atoms): 762 to 2,087 s each on 16 vCPUs (AMD EPYC, Intel Xeon).", "r²SCAN+rVV10 force constants in VASP, 4 runs (96 to 104 atoms): 599 to 1,111 s each on 16 vCPUs (AMD EPYC, Intel Xeon).", "r²SCAN+rVV10 elastic constants in VASP, 6 runs (96 to 104 atoms): 838 to 1,566 s each on 16 vCPUs (AMD EPYC, Intel Xeon).", "HSE06 levels in VASP, 4 runs (96 to 104 atoms): 146 to 227 s each on 16 vCPUs (AMD EPYC).", "r²SCAN optical spectrum in VASP, 4 runs (96 to 104 atoms): 575 to 760 s each on 16 vCPUs (AMD EPYC, Intel Xeon)."]}